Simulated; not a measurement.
{"series": "surface segregation, as the face changes (dopant: Al; its sublattice: cation sites; crystal: InP; cover: none)", "what_changes": "the face", "about": "These values are gathered from the members' own records, and the series may have further members that aren't given here. A pair of members is compared in the methods that have both. The methods disagree on it if two put it in opposite orders, each by more than any stated margin, and it's otherwise too close to tell if one is within that margin. Signs are counted likewise. A percentage is null where the mean size is within the margin. Agreement between methods doesn't show that they're right.", "quantities": [{"quantity": "the segregation energy from a deep layer to the lowest site in the outermost layer of the atoms that it replaces, with any cover left in place, in eV", "methods_and_checks": ["Plane-wave PAW DFT on slabs in the DFT code, with no zero-point terms. The structures were relaxed with r²SCAN+rVV10, and any other method is a single point on those. This sort of step missed our check against measurements. Against 6 measured segregation enthalpies on Si(001) and Ge(001), r²SCAN+rVV10 was off by 0.29 eV on average (53% of their mean size), and too low in 4. On the same structures the error was 0.30 eV (53%) in HSE06-D3(BJ), 0.26 eV (47%) in rev-vdW-DF2, 0.28 eV (51%) in RPBE. Of 9 differences over 0.3 eV between those cases, r²SCAN+rVV10 had the right sign in 8, and was off by 0.39 eV (72%) on average. The references are all one laboratory's, from growth that may not have reached equilibrium, and no compound was checked. RPBE has no dispersion term, so can put a state that dispersion binds, as it does a large adsorbed molecule, far too high. The methods' agreement is therefore also counted without it. "], "members": [{"member": "(001)-2×4 with mixed dimers", "r²SCAN+rVV10": 0.98, "HSE06-D3(BJ)": 0.97, "rev-vdW-DF2": 1.01, "RPBE": 0.99, "ωB97M-V": 0.95}, {"member": "(110)", "r²SCAN+rVV10": 0.28, "HSE06-D3(BJ)": 0.28, "rev-vdW-DF2": 0.33, "RPBE": 0.33, "ωB97M-V": 0.25}, {"member": "(111)A-2×2", "r²SCAN+rVV10": 0.34, "HSE06-D3(BJ)": 0.34, "rev-vdW-DF2": 0.39, "RPBE": 0.35, "ωB97M-V": 0.31}], "agreement": {"margin": 0.03, "all methods but RPBE": {"on_each_member's_sign": {"agree": 3, "disagree": 0}, "on_each_pair's_order": {"agree": 3, "disagree": 0}}, "all methods": {"on_each_member's_sign": {"agree": 3, "disagree": 0}, "on_each_pair's_order": {"agree": 2, "disagree": 0, "too_close_to_tell": 1}}, "HSE06-D3(BJ) against r²SCAN+rVV10": {"on_each_member's_sign": {"agree": 3, "disagree": 0}, "on_each_pair's_order": {"agree": 3, "disagree": 0}, "mean_difference": -0.00333, "mean_absolute_difference_as_percent_of_the_mean_size": 0.6, "mean_absolute_difference_in_changes_between_members_as_percent_of_their_mean_size": 1.4}, "rev-vdW-DF2 against r²SCAN+rVV10": {"on_each_member's_sign": {"agree": 3, "disagree": 0}, "on_each_pair's_order": {"agree": 3, "disagree": 0}, "mean_difference": 0.0433, "mean_absolute_difference_as_percent_of_the_mean_size": 8.1, "mean_absolute_difference_in_changes_between_members_as_percent_of_their_mean_size": 2.9}, "ωB97M-V against r²SCAN+rVV10": {"on_each_member's_sign": {"agree": 3, "disagree": 0}, "on_each_pair's_order": {"agree": 3, "disagree": 0}, "mean_difference": -0.03, "mean_absolute_difference_as_percent_of_the_mean_size": 5.6, "mean_absolute_difference_in_changes_between_members_as_percent_of_their_mean_size": 0.0}, "RPBE against r²SCAN+rVV10": {"on_each_member's_sign": {"agree": 3, "disagree": 0}, "on_each_pair's_order": {"agree": 2, "disagree": 0, "too_close_to_tell": 1}, "mean_difference": 0.0233, "mean_absolute_difference_as_percent_of_the_mean_size": 4.4, "mean_absolute_difference_in_changes_between_members_as_percent_of_their_mean_size": 5.7}}}, {"quantity": "the segregation energy from a deep layer to the lowest site in the second outermost layer of the atoms that it replaces, with any cover left in place, in eV", "methods_and_checks": ["Plane-wave PAW DFT on slabs in the DFT code, with no zero-point terms. The structures were relaxed with r²SCAN+rVV10, and any other method is a single point on those. This sort of step missed our check against measurements. Against 6 measured segregation enthalpies on Si(001) and Ge(001), r²SCAN+rVV10 was off by 0.29 eV on average (53% of their mean size), and too low in 4. On the same structures the error was 0.30 eV (53%) in HSE06-D3(BJ), 0.26 eV (47%) in rev-vdW-DF2, 0.28 eV (51%) in RPBE. Of 9 differences over 0.3 eV between those cases, r²SCAN+rVV10 had the right sign in 8, and was off by 0.39 eV (72%) on average. The references are all one laboratory's, from growth that may not have reached equilibrium, and no compound was checked. RPBE has no dispersion term, so can put a state that dispersion binds, as it does a large adsorbed molecule, far too high. The methods' agreement is therefore also counted without it. "], "members": [{"member": "(001)-2×4 with mixed dimers", "r²SCAN+rVV10": 0.32, "HSE06-D3(BJ)": 0.31, "rev-vdW-DF2": 0.33, "RPBE": 0.29, "ωB97M-V": 0.3}, {"member": "(110)", "r²SCAN+rVV10": -0.03, "HSE06-D3(BJ)": -0.06, "rev-vdW-DF2": 0.0, "RPBE": -0.01, "ωB97M-V": -0.04}, {"member": "(111)A-2×2", "r²SCAN+rVV10": -0.02, "HSE06-D3(BJ)": -0.04, "rev-vdW-DF2": -0.01, "RPBE": -0.03, "ωB97M-V": -0.03}], "agreement": {"margin": 0.03, "all methods but RPBE": {"on_each_member's_sign": {"agree": 1, "disagree": 0, "too_close_to_tell": 2}, "on_each_pair's_order": {"agree": 2, "disagree": 0, "too_close_to_tell": 1}}, "all methods": {"on_each_member's_sign": {"agree": 1, "disagree": 0, "too_close_to_tell": 2}, "on_each_pair's_order": {"agree": 2, "disagree": 0, "too_close_to_tell": 1}}, "HSE06-D3(BJ) against r²SCAN+rVV10": {"on_each_member's_sign": {"agree": 1, "disagree": 0, "too_close_to_tell": 2}, "on_each_pair's_order": {"agree": 2, "disagree": 0, "too_close_to_tell": 1}, "mean_difference": -0.02, "mean_absolute_difference_as_percent_of_the_mean_size": 16.2, "mean_absolute_difference_in_changes_between_members_as_percent_of_their_mean_size": 5.7}, "rev-vdW-DF2 against r²SCAN+rVV10": {"on_each_member's_sign": {"agree": 1, "disagree": 0, "too_close_to_tell": 2}, "on_each_pair's_order": {"agree": 2, "disagree": 0, "too_close_to_tell": 1}, "mean_difference": 0.0167, "mean_absolute_difference_as_percent_of_the_mean_size": 13.5, "mean_absolute_difference_in_changes_between_members_as_percent_of_their_mean_size": 5.7}, "ωB97M-V against r²SCAN+rVV10": {"on_each_member's_sign": {"agree": 1, "disagree": 0, "too_close_to_tell": 2}, "on_each_pair's_order": {"agree": 2, "disagree": 0, "too_close_to_tell": 1}, "mean_difference": -0.0133, "mean_absolute_difference_as_percent_of_the_mean_size": 10.8, "mean_absolute_difference_in_changes_between_members_as_percent_of_their_mean_size": 2.9}, "RPBE against r²SCAN+rVV10": {"on_each_member's_sign": {"agree": 1, "disagree": 0, "too_close_to_tell": 2}, "on_each_pair's_order": {"agree": 2, "disagree": 0, "too_close_to_tell": 1}, "mean_difference": -0.00667, "mean_absolute_difference_as_percent_of_the_mean_size": 16.2, "mean_absolute_difference_in_changes_between_members_as_percent_of_their_mean_size": 14.3}}}]}